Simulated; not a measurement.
{"material": "IrSi on ZnO(10-10)", "family": "contacts to zinc oxide and gallium oxide", "design": {"semiconductor": "ZnO", "face": "(10-10)", "contact": "IrSi"}, "name": "IrSi on ZnO(10-10)", "semiconductor": "ZnO", "semiconductor_face": "(10-10)", "contact": "IrSi", "contact_structure": "MnP type", "contact_space_group": "Pnma", "spin": "none, so any magnetic order is left out", "terminating_element": null, "segregated_element": null, "method": "Periodic cells of alternating semiconductor and contact, each with two interfaces and its own orientation of the contact, which takes the strain. The learned potential PET-MAD chose each cell's endings and arrangement. Our DFT code then relaxed all but the semiconductor's middle in r²SCAN (PAW, 480 eV). A barrier joins r²SCAN's Fermi level to the bulk's HSE06 band edges through the electrostatic potential in that middle, with spin–orbit coupling in the valence edge. It and the interface energy are means of the cell's two interfaces. The interface energy is against the bulk semiconductor and the strained contact, whose strain energy is the learned potential's, at the chemical potentials given, which are in the middle of any range that is left free, and against the pure element for any added atoms. That with no reservoir has each cell at the potentials that favour it least, of those that the two crystals allow. A relaxation has settled once its forces are under 0.12 eV/Å and the next step promises under 0.03 eV, or once they are under 0.35 eV/Å and two steps have gained under 0.03 eV.", "check_against_measurements": {"summary": "This method failed its comparison with measurements on such contacts. Against published electron barriers of 28 contacts on ZnO and β-Ga₂O₃, it was 0.57 eV off (root mean square), and 0.28 eV too low on average. The difference between two contacts was 0.75 eV off, which is worse than the 0.25 eV of predicting none, as it makes barriers vary with the metal far more than measured ones do. Compounds and interface energies are unchecked. That comparison came before the search was made to favour stoichiometric faces, and a rerun of most of its cases was still worse than predicting none. The calculated gaps of ZnO and β-Ga₂O₃ are only 2.50 and 4.19 eV, against a measured 3.35 (as quoted in Allen's thesis, University of Canterbury, 2008) and 4.88 (as quoted by Mock et al., Physical Review B 96, 245205, 2017), so hole barriers are probably too low. So these values are this method's, and aren't known to be a real contact's.", "properties": {}}, "notes": ["every interface is clean and at 0 K; the search lets the outer 3 to 4 Å of each crystal mix, which for a reactive metal can take up most or all of the contact, as that may be only 11 Å thick", "the search is short and can miss the lowest arrangement, and the barriers have no image lowering or band bending", "the k-mesh is shifted to leave out the zone's centre, so states at a band's very edge aren't sampled; a negative barrier means that the Fermi level lies in the band, and its size is rough", "VASP supplied the band edges' small steps from the k-mesh to the true extrema, and the spin–orbit shift", "in choosing the cells, any more or less O than a stoichiometric face has was priced at whichever end of the semiconductor's range of chemical potentials favours it least"], "caution": "Some of these results are doubtful; see the notes after them.", "electron_barrier_eV": 0.05, "hole_barrier_eV": 2.45, "hse06_band_gap_eV": 2.5, "interface_energy_J_per_m2": 0.97, "interface_energy_with_no_reservoir_J_per_m2": 1.08, "values_are": "means over the cells", "cells_without_a_result": 0, "barrier_standard_error_eV": 0.16, "barrier_standard_error_is": "from the 0.27 eV by which such a contact's cells usually scatter", "chemical_potentials_against_the_elements_eV": {"Zn": -1.64, "O": -1.64, "Ir": -0.73, "Si": -0.73}, "cells": [{"contact_face": "(001)", "contact_strains_percent": [-0.5, -5.7], "area_angstrom2": 33.8, "formula": "Ir20O32Si20Zn32", "electron_barrier_eV": 0.13, "hole_barrier_eV": 2.37, "interface_energy_J_per_m2": 0.84, "k_mesh": [6, 6, 1], "largest_force_eV_per_angstrom": 0.05, "relaxation_settled": true, "thickest_mixed_layer_angstrom": 0.0, "contact_atoms": 40, "contact_atoms_over_3.6_angstrom_from_the_semiconductors": 24, "structure_from_the_learned_potential": {"lattice_angstrom": [[3.239, 5.226, 0.0], [-3.239, 5.226, 0.0], [-1.609, 0.011, 39.228]], "species": ["Si", "Si", "Si", "Si", "Ir", "Ir", "Ir", "Ir", "Si", "Si", "Zn", "Zn", "O", "O", "O", "O", "Zn", "Zn", "Zn", "Zn", "O", "O", "O", "O", "Zn", "Zn", "O", "O", "Zn", "Zn", "Zn", "O", "Zn", "O", "Zn", "O", "Zn", "O", "Zn", "O", "Zn", "O", "Zn", "O", "Zn", "O", "Zn", "O", "Zn", "O", "Zn", "O", "Zn", "O", "Zn", "O", "Zn", "O", "Zn", "O", "Zn", "O", "O", "O", "Zn", "Zn", "Zn", "Zn", "O", "O", "O", "O", "Zn", "Zn", "Si", "Si", "Ir", "Ir", "Ir", "Ir", "Si", "Si", "Si", "Si", "Ir", "Ir", "Ir", "Ir", "Si", "Si", "Si", "Si", "Ir", "Ir", "Ir", "Ir", "Si", "Si", "Si", "Si", "Ir", "Ir", "Ir", "Ir"], "cartesian_positions_angstrom": [[-0.013, 9.726, -16.59], [-0.013, 4.5, -16.59], [-1.633, 7.804, -15.746], [1.607, 7.804, -15.745], [-0.014, 6.179, -14.98], [-0.013, 0.954, -14.98], [-0.014, 8.821, -14.217], [-0.014, 3.597, -14.213], [-1.635, 5.287, -13.411], [1.604, 5.287, -13.411], [1.613, 2.748, -12.251], [-1.606, 2.748, -12.251], [-1.639, 6.001, -11.953], [1.601, 6.002, -11.953], [-1.622, 3.252, -10.326], [1.616, 3.252, -10.327], [-1.623, 5.217, -10.174], [1.616, 5.217, -10.174], [-0.003, 7.832, -9.377], [-0.003, 2.607, -9.374], [-0.004, 0.635, -9.283], [-0.004, 5.861, -9.283], [-0.001, 8.465, -7.505], [-0.001, 3.24, -7.504], [-0.002, 10.445, -7.421], [-0.002, 5.22, -7.421], [-1.622, 5.861, -6.519], [1.617, 5.861, -6.519], [-1.62, 7.842, -6.551], [1.618, 7.842, -6.551], [1.619, 5.227, -4.652], [1.62, 3.246, -4.682], [-1.62, 5.227, -4.652], [-1.619, 3.246, -4.682], [0.0, 2.62, -3.74], [0.0, 0.64, -3.74], [0.0, 7.846, -3.74], [0.0, 5.866, -3.74], [0.0, 0.008, -1.87], [0.0, 8.479, -1.87], [0.0, 5.233, -1.87], [0.0, 3.253, -1.87], [1.619, 2.62, -0.935], [-1.619, 5.866, -0.935], [-1.619, 2.62, -0.935], [1.619, 5.866, -0.935], [-1.619, 5.233, 0.935], [-1.619, 3.253, 0.935], [1.619, 5.233, 0.935], [1.619, 3.253, 0.935], [0.0, 7.846, 1.87], [0.0, 5.866, 1.87], [0.0, 2.62, 1.87], [0.0, 0.64, 1.87], [0.0, 5.233, 3.74], [0.0, 3.253, 3.74], [0.0, 0.008, 3.74], [0.0, 8.479, 3.74], [-1.619, 2.609, 4.637], [1.62, 5.855, 4.7], [1.62, 2.609, 4.637], [-1.619, 5.854, 4.7], [-1.619, 3.255, 6.494], [1.619, 3.255, 6.494], [1.62, 5.227, 6.575], [-1.618, 5.227, 6.575], [0.0, 7.838, 7.385], [0.0, 2.612, 7.385], [0.001, 5.871, 7.529], [0.001, 0.645, 7.529], [-0.005, 8.625, 9.161], [-0.005, 3.399, 9.161], [0.016, 5.373, 9.453], [0.013, 0.147, 9.453], [-0.0, 7.913, 10.618], [-0.001, 2.687, 10.618], [1.615, 6.213, 11.414], [-1.623, 6.213, 11.414], [-1.62, 3.571, 12.188], [1.619, 3.571, 12.188], [-0.002, 5.202, 12.946], [-0.002, 10.427, 12.946], [1.619, 7.12, 13.795], [-1.62, 7.12, 13.795], [-0.003, 3.569, 14.778], [-0.003, 8.795, 14.778], [-0.002, 0.956, 15.251], [-0.002, 6.182, 15.251], [-1.62, 4.519, 16.201], [1.618, 4.519, 16.201], [-0.001, 2.602, 17.024], [-0.001, 7.828, 17.024], [-1.622, 6.175, 17.914], [1.617, 6.175, 17.914], [-1.622, 3.563, 18.516], [1.617, 3.563, 18.516], [-0.002, 10.44, 19.405], [-0.002, 5.215, 19.405], [-1.62, 7.13, 20.229], [1.618, 7.131, 20.229], [-0.004, 3.568, 21.18], [-0.005, 8.794, 21.18], [-0.004, 0.955, 21.652], [-0.004, 6.181, 21.652]]}, "structure_relaxed_in_r2scan": {"lattice_angstrom": [[3.239, 5.226, 0.0], [-3.239, 5.226, 0.0], [-1.612, -0.018, 39.11]], "species": ["Si", "Si", "Si", "Si", "Ir", "Ir", "Ir", "Ir", "Si", "Si", "Zn", "Zn", "O", "O", "O", "O", "Zn", "Zn", "Zn", "Zn", "O", "O", "O", "O", "Zn", "Zn", "O", "O", "Zn", "Zn", "Zn", "O", "Zn", "O", "Zn", "O", "Zn", "O", "Zn", "O", "Zn", "O", "Zn", "O", "Zn", "O", "Zn", "O", "Zn", "O", "Zn", "O", "Zn", "O", "Zn", "O", "Zn", "O", "Zn", "O", "Zn", "O", "O", "O", "Zn", "Zn", "Zn", "Zn", "O", "O", "O", "O", "Zn", "Zn", "Si", "Si", "Ir", "Ir", "Ir", "Ir", "Si", "Si", "Si", "Si", "Ir", "Ir", "Ir", "Ir", "Si", "Si", "Si", "Si", "Ir", "Ir", "Ir", "Ir", "Si", "Si", "Si", "Si", "Ir", "Ir", "Ir", "Ir"], "cartesian_positions_angstrom": [[-0.009, 9.772, -16.564], [-0.009, 4.546, -16.564], [-1.628, 7.895, -15.712], [1.611, 7.895, -15.712], [-0.009, 6.253, -14.963], [-0.009, 1.028, -14.963], [-0.009, 8.87, -14.178], [-0.009, 3.644, -14.178], [-1.628, 5.254, -13.412], [1.61, 5.254, -13.412], [1.611, 2.746, -12.252], [-1.626, 2.746, -12.252], [-1.628, 6.009, -11.969], [1.611, 6.009, -11.969], [-1.623, 3.243, -10.325], [1.615, 3.243, -10.325], [-1.623, 5.208, -10.194], [1.616, 5.208, -10.194], [-0.004, 7.828, -9.378], [-0.004, 2.602, -9.378], [-0.004, 0.631, -9.295], [-0.004, 5.856, -9.295], [-0.002, 8.462, -7.498], [-0.002, 3.237, -7.498], [-0.002, 10.442, -7.438], [-0.002, 5.216, -7.438], [-1.622, 5.858, -6.524], [1.617, 5.858, -6.524], [-1.621, 7.837, -6.553], [1.617, 7.837, -6.553], [1.619, 5.226, -4.66], [1.619, 3.247, -4.68], [-1.619, 5.226, -4.66], [-1.62, 3.247, -4.68], [0.0, 2.62, -3.74], [0.0, 0.64, -3.74], [0.0, 7.846, -3.74], [0.0, 5.866, -3.74], [0.0, 0.008, -1.87], [0.0, 8.479, -1.87], [0.0, 5.233, -1.87], [0.0, 3.253, -1.87], [1.619, 2.62, -0.935], [-1.619, 5.866, -0.935], [-1.619, 2.62, -0.935], [1.619, 5.866, -0.935], [-1.619, 5.233, 0.935], [-1.619, 3.253, 0.935], [1.619, 5.233, 0.935], [1.619, 3.253, 0.935], [0.0, 7.846, 1.87], [0.0, 5.866, 1.87], [0.0, 2.62, 1.87], [0.0, 0.64, 1.87], [0.0, 5.233, 3.74], [0.0, 3.253, 3.74], [0.0, 0.008, 3.74], [0.0, 8.479, 3.74], [-1.619, 2.608, 4.654], [1.619, 5.853, 4.698], [1.619, 2.608, 4.654], [-1.619, 5.853, 4.698], [-1.62, 3.245, 6.512], [1.619, 3.245, 6.512], [1.619, 5.219, 6.581], [-1.62, 5.219, 6.581], [-0.0, 7.822, 7.412], [-0.0, 2.596, 7.412], [-0.0, 5.855, 7.537], [-0.0, 0.629, 7.537], [-0.001, 8.616, 9.192], [-0.001, 3.39, 9.192], [0.0, 5.355, 9.466], [-0.0, 0.129, 9.466], [-0.001, 7.859, 10.635], [-0.001, 2.633, 10.635], [1.618, 6.247, 11.4], [-1.62, 6.247, 11.4], [-1.62, 3.63, 12.188], [1.618, 3.63, 12.188], [-0.001, 5.271, 12.937], [-0.001, 10.496, 12.937], [1.618, 7.147, 13.79], [-1.62, 7.147, 13.79], [-0.001, 3.57, 14.696], [-0.001, 8.796, 14.696], [-0.001, 0.958, 15.228], [-0.001, 6.183, 15.228], [-1.62, 4.521, 16.167], [1.618, 4.521, 16.167], [-0.001, 2.634, 16.988], [-0.001, 7.86, 16.988], [-1.62, 6.199, 17.87], [1.618, 6.199, 17.87], [-1.62, 3.586, 18.47], [1.618, 3.586, 18.469], [-0.001, 10.471, 19.35], [-0.001, 5.245, 19.35], [-1.62, 7.131, 20.172], [1.618, 7.131, 20.173], [-0.001, 3.566, 21.108], [-0.002, 8.792, 21.108], [-0.001, 0.953, 21.641], [-0.002, 6.178, 21.641]]}}, {"contact_face": "(010)", "contact_strains_percent": [3.4, -5.7], "area_angstrom2": 33.8, "formula": "Ir16O29Si18Zn29", "electron_barrier_eV": -0.21, "hole_barrier_eV": 2.71, "interface_energy_J_per_m2": 1.06, "k_mesh": [6, 4, 1], "largest_force_eV_per_angstrom": 0.064, "relaxation_settled": true, "thickest_mixed_layer_angstrom": 0.7, "contact_atoms": 34, "contact_atoms_over_3.6_angstrom_from_the_semiconductors": 19, "structure_from_the_learned_potential": {"lattice_angstrom": [[0.0, 5.226, 0.0], [-6.478, 0.0, 0.0], [-0.202, -0.163, 34.913]], "species": ["Si", "Si", "Ir", "Ir", "Ir", "Si", "Ir", "Si", "O", "O", "Si", "Zn", "Zn", "O", "Zn", "Zn", "O", "O", "Zn", "O", "Zn", "Zn", "O", "Zn", "O", "Zn", "O", "Zn", "O", "Zn", "O", "Zn", "O", "Zn", "O", "Zn", "O", "Zn", "O", "Zn", "O", "Zn", "O", "Zn", "O", "Zn", "O", "Zn", "O", "Zn", "O", "Zn", "O", "Zn", "O", "Zn", "O", "Zn", "O", "Zn", "O", "O", "Zn", "O", "Zn", "Si", "O", "Zn", "Ir", "Si", "Ir", "Si", "Ir", "Ir", "Si", "Si", "Ir", "Si", "Ir", "Si", "Ir", "Si", "Si", "Ir", "Ir", "Si", "Ir", "Si", "Ir", "Si", "Si", "Ir"], "cartesian_positions_angstrom": [[-0.095, 4.349, -12.961], [-4.124, 1.683, -12.937], [-1.891, 0.747, -12.928], [-2.368, 3.371, -12.91], [-5.0, 3.253, -11.41], [-0.817, 2.419, -11.428], [-5.752, 0.622, -11.369], [-3.391, 5.011, -11.248], [-1.468, 2.263, -9.795], [-2.514, 5.145, -9.738], [-0.923, 0.573, -9.7], [-3.427, 2.785, -9.488], [-5.984, 3.282, -9.193], [-3.245, 3.176, -7.551], [-0.059, 0.121, -7.513], [-3.23, 5.118, -7.385], [-6.425, 3.299, -7.367], [-4.857, 0.606, -6.591], [-1.611, 2.618, -6.562], [-1.688, 0.644, -6.493], [-4.819, 2.58, -6.49], [-4.86, 0.007, -4.654], [-4.849, 3.253, -4.673], [-1.62, -0.01, -4.62], [-1.622, 3.242, -4.7], [0.0, 2.62, -3.74], [0.0, 0.64, -3.74], [-3.239, 2.62, -3.74], [-3.239, 0.64, -3.74], [-3.239, 0.008, -1.87], [-3.239, 3.253, -1.87], [0.0, 0.008, -1.87], [0.0, 3.253, -1.87], [-4.858, 2.62, -0.935], [-4.858, 0.64, -0.935], [-1.619, 2.62, -0.935], [-1.619, 0.64, -0.935], [-1.619, 0.008, 0.935], [-1.619, 3.253, 0.935], [-4.858, 0.008, 0.935], [-4.858, 3.253, 0.935], [-3.239, 2.62, 1.87], [-3.239, 0.64, 1.87], [0.0, 2.62, 1.87], [0.0, 0.64, 1.87], [0.0, 0.008, 3.74], [0.0, 3.253, 3.74], [-3.239, 0.008, 3.74], [-3.239, 3.253, 3.74], [-1.61, 2.6, 4.61], [-1.618, 0.626, 4.687], [-4.867, 2.615, 4.648], [-4.866, 0.631, 4.715], [-1.592, 5.205, 6.531], [-1.539, 3.237, 6.471], [-4.914, 5.226, 6.576], [-4.887, 3.241, 6.558], [-3.206, 2.568, 7.248], [-3.247, 0.606, 7.44], [-6.475, 2.616, 7.494], [-0.03, 0.627, 7.61], [-2.822, 3.262, 9.024], [-3.06, 0.104, 9.293], [-0.19, 3.223, 9.491], [-0.318, 0.319, 9.532], [-1.695, 2.712, 10.094], [-4.895, 0.454, 10.302], [-4.964, 3.589, 10.732], [-1.969, 0.742, 11.456], [-4.324, 1.256, 11.73], [-2.7, 3.261, 12.121], [-0.62, 4.29, 12.304], [-5.34, 3.22, 13.337], [-5.778, 0.633, 13.548], [-1.199, 2.107, 13.561], [-3.466, 4.942, 13.598], [-1.988, 0.58, 15.307], [-0.195, 4.138, 15.221], [-2.583, 3.206, 15.247], [-4.365, 1.628, 15.25], [-5.286, 3.229, 16.965], [-1.118, 2.251, 16.936], [-3.499, 4.857, 16.943], [-5.79, 0.612, 16.896], [-2.036, 0.581, 18.621], [-0.242, 4.183, 18.646], [-2.581, 3.192, 18.622], [-4.38, 1.562, 18.622], [-5.263, 3.196, 20.367], [-1.133, 2.233, 20.297], [-3.507, 4.847, 20.286], [-5.832, 0.59, 20.311]]}, "structure_relaxed_in_r2scan": {"lattice_angstrom": [[0.0, 5.226, 0.0], [-6.478, 0.0, 0.0], [-0.203, -0.146, 34.727]], "species": ["Si", "Si", "Ir", "Ir", "Ir", "Si", "Ir", "Si", "O", "O", "Si", "Zn", "Zn", "O", "Zn", "Zn", "O", "O", "Zn", "O", "Zn", "Zn", "O", "Zn", "O", "Zn", "O", "Zn", "O", "Zn", "O", "Zn", "O", "Zn", "O", "Zn", "O", "Zn", "O", "Zn", "O", "Zn", "O", "Zn", "O", "Zn", "O", "Zn", "O", "Zn", "O", "Zn", "O", "Zn", "O", "Zn", "O", "Zn", "O", "Zn", "O", "O", "Zn", "O", "Zn", "Si", "O", "Zn", "Ir", "Si", "Ir", "Si", "Ir", "Ir", "Si", "Si", "Ir", "Si", "Ir", "Si", "Ir", "Si", "Si", "Ir", "Ir", "Si", "Ir", "Si", "Ir", "Si", "Si", "Ir"], "cartesian_positions_angstrom": [[-0.122, 4.353, -12.923], [-4.112, 1.649, -12.904], [-1.877, 0.744, -12.894], [-2.379, 3.363, -12.865], [-4.992, 3.242, -11.422], [-0.824, 2.422, -11.41], [-5.77, 0.618, -11.305], [-3.388, 5.007, -11.249], [-1.474, 2.303, -9.764], [-2.56, 5.196, -9.702], [-0.94, 0.612, -9.67], [-3.432, 2.811, -9.502], [-6.005, 3.363, -9.225], [-3.241, 3.195, -7.549], [-0.061, 0.146, -7.509], [-3.215, 5.147, -7.461], [-6.415, 3.332, -7.356], [-4.842, 0.616, -6.603], [-1.601, 2.632, -6.581], [-1.708, 0.662, -6.478], [-4.811, 2.597, -6.507], [-4.857, 0.011, -4.688], [-4.849, 3.255, -4.661], [-1.622, -0.01, -4.641], [-1.621, 3.243, -4.687], [0.0, 2.62, -3.74], [0.0, 0.64, -3.74], [-3.239, 2.62, -3.74], [-3.239, 0.64, -3.74], [-3.239, 0.008, -1.87], [-3.239, 3.253, -1.87], [0.0, 0.008, -1.87], [0.0, 3.253, -1.87], [-4.858, 2.62, -0.935], [-4.858, 0.64, -0.935], [-1.619, 2.62, -0.935], [-1.619, 0.64, -0.935], [-1.619, 0.008, 0.935], [-1.619, 3.253, 0.935], [-4.858, 0.008, 0.935], [-4.858, 3.253, 0.935], [-3.239, 2.62, 1.87], [-3.239, 0.64, 1.87], [0.0, 2.62, 1.87], [0.0, 0.64, 1.87], [0.0, 0.008, 3.74], [0.0, 3.253, 3.74], [-3.239, 0.008, 3.74], [-3.239, 3.253, 3.74], [-1.609, 2.601, 4.634], [-1.617, 0.627, 4.678], [-4.87, 2.618, 4.676], [-4.867, 0.631, 4.707], [-1.598, 5.215, 6.552], [-1.553, 3.246, 6.474], [-4.928, 5.236, 6.601], [-4.904, 3.247, 6.567], [-3.22, 2.577, 7.289], [-3.256, 0.615, 7.431], [-6.494, 2.635, 7.545], [-0.04, 0.643, 7.608], [-2.866, 3.277, 9.051], [-3.06, 0.116, 9.31], [-0.222, 3.248, 9.488], [-0.328, 0.343, 9.574], [-1.722, 2.728, 10.129], [-4.904, 0.475, 10.295], [-4.946, 3.65, 10.785], [-1.994, 0.742, 11.472], [-4.342, 1.283, 11.75], [-2.666, 3.268, 12.17], [-0.605, 4.32, 12.323], [-5.321, 3.214, 13.306], [-5.758, 0.627, 13.562], [-1.16, 2.093, 13.572], [-3.45, 4.944, 13.611], [-1.962, 0.571, 15.317], [-0.175, 4.119, 15.213], [-2.569, 3.195, 15.243], [-4.326, 1.603, 15.256], [-5.249, 3.215, 16.944], [-1.068, 2.249, 16.894], [-3.516, 4.871, 16.887], [-5.792, 0.599, 16.878], [-2.022, 0.589, 18.525], [-0.272, 4.159, 18.553], [-2.584, 3.203, 18.52], [-4.323, 1.54, 18.542], [-5.267, 3.187, 20.254], [-1.11, 2.246, 20.174], [-3.526, 4.857, 20.154], [-5.833, 0.578, 20.15]]}}, {"contact_face": "(001)", "contact_strains_percent": [0.9, -7.0], "area_angstrom2": 33.8, "formula": "Ir20O32Si20Zn32", "electron_barrier_eV": 0.23, "hole_barrier_eV": 2.27, "interface_energy_J_per_m2": 1.01, "k_mesh": [6, 6, 1], "largest_force_eV_per_angstrom": 0.055, "relaxation_settled": true, "thickest_mixed_layer_angstrom": 0.0, "contact_atoms": 40, "contact_atoms_over_3.6_angstrom_from_the_semiconductors": 28, "structure_from_the_learned_potential": {"lattice_angstrom": [[3.239, 5.226, 0.0], [-3.239, 5.226, 0.0], [0.794, -3.899, 39.421]], "species": ["Si", "Si", "Si", "Si", "Ir", "Ir", "Ir", "Ir", "Si", "Si", "Zn", "Zn", "O", "O", "O", "Zn", "O", "Zn", "Zn", "O", "Zn", "O", "O", "Zn", "O", "Zn", "O", "Zn", "O", "Zn", "Zn", "O", "Zn", "O", "Zn", "O", "Zn", "O", "Zn", "O", "Zn", "O", "Zn", "O", "Zn", "O", "Zn", "O", "Zn", "O", "Zn", "O", "Zn", "O", "Zn", "O", "Zn", "O", "Zn", "O", "Zn", "O", "Zn", "O", "O", "Zn", "O", "Zn", "Zn", "O", "O", "O", "Zn", "Zn", "Si", "Si", "Ir", "Ir", "Ir", "Ir", "Si", "Si", "Si", "Si", "Ir", "Ir", "Ir", "Ir", "Si", "Si", "Si", "Si", "Ir", "Ir", "Ir", "Ir", "Si", "Si", "Si", "Si", "Ir", "Ir", "Ir", "Ir"], "cartesian_positions_angstrom": [[0.926, 2.005, -16.58], [2.587, 4.564, -16.55], [-1.334, 4.894, -15.918], [0.376, 7.485, -15.791], [1.024, 5.366, -14.99], [-0.587, 2.812, -14.905], [-1.456, 6.698, -14.375], [0.262, 9.335, -14.212], [-0.556, 0.932, -13.378], [-0.575, 4.772, -13.329], [-1.359, 8.222, -12.306], [1.282, 8.228, -12.052], [2.179, 6.456, -11.867], [-0.318, 4.758, -11.748], [1.634, 3.26, -10.405], [1.592, 5.29, -10.342], [-1.742, 3.223, -10.129], [-1.514, 5.165, -10.113], [-0.009, 2.584, -9.449], [0.06, 0.608, -9.367], [-0.113, 7.84, -9.252], [0.066, 5.885, -9.25], [0.007, 3.212, -7.541], [-3.235, 5.249, -7.471], [-0.036, 8.496, -7.424], [0.028, 5.191, -7.41], [-1.608, 5.846, -6.533], [1.62, 7.852, -6.561], [1.639, 5.871, -6.525], [-1.649, 7.826, -6.52], [1.622, 5.234, -4.658], [1.614, 3.253, -4.668], [-1.621, 5.224, -4.657], [-1.617, 3.245, -4.684], [0.0, 2.62, -3.74], [0.0, 0.64, -3.74], [0.0, 7.846, -3.74], [0.0, 5.866, -3.74], [0.0, 0.008, -1.87], [0.0, 8.479, -1.87], [0.0, 5.233, -1.87], [0.0, 3.253, -1.87], [1.619, 2.62, -0.935], [-1.619, 5.866, -0.935], [-1.619, 2.62, -0.935], [1.619, 5.866, -0.935], [-1.619, 5.233, 0.935], [-1.619, 3.253, 0.935], [1.619, 5.233, 0.935], [1.619, 3.253, 0.935], [0.0, 7.846, 1.87], [0.0, 5.866, 1.87], [0.0, 2.62, 1.87], [0.0, 0.64, 1.87], [0.0, 5.233, 3.74], [0.0, 3.253, 3.74], [0.0, 0.008, 3.74], [0.0, 8.479, 3.74], [-1.612, 2.577, 4.622], [1.623, 5.825, 4.735], [1.618, 2.655, 4.682], [-1.635, 5.9, 4.632], [-1.732, 5.237, 6.457], [-1.557, 3.282, 6.459], [1.678, 3.234, 6.576], [1.608, 5.212, 6.647], [-0.126, 5.846, 7.332], [0.103, 7.789, 7.324], [-0.025, 2.691, 7.546], [0.012, 0.661, 7.604], [1.294, 7.372, 8.961], [0.548, 3.854, 9.08], [-0.344, 5.628, 9.255], [-2.979, 5.629, 9.509], [1.032, 7.396, 10.538], [1.056, 3.565, 10.589], [-1.368, 6.735, 11.414], [0.152, 9.324, 11.578], [1.021, 5.442, 12.118], [-0.606, 2.768, 12.2], [-1.258, 4.888, 12.998], [0.275, 7.523, 13.125], [2.534, 4.636, 13.787], [0.955, 1.968, 13.757], [0.193, 4.105, 14.822], [1.795, 6.722, 14.841], [-0.634, 8.032, 15.344], [-2.25, 5.422, 15.327], [-1.505, 3.319, 16.334], [0.106, 5.918, 16.334], [1.084, 3.606, 17.052], [-0.53, 0.992, 17.049], [0.214, 9.332, 18.022], [-1.407, 6.717, 18.03], [-0.598, 2.799, 18.605], [1.022, 5.41, 18.6], [0.275, 7.527, 19.577], [-1.34, 4.91, 19.582], [2.537, 4.612, 20.293], [0.925, 2.012, 20.295], [0.18, 4.115, 21.304], [1.797, 6.726, 21.282], [-0.617, 8.028, 21.808], [-2.254, 5.418, 21.792]]}, "structure_relaxed_in_r2scan": {"lattice_angstrom": [[3.239, 5.226, 0.0], [-3.239, 5.226, 0.0], [0.794, -3.921, 39.401]], "species": ["Si", "Si", "Si", "Si", "Ir", "Ir", "Ir", "Ir", "Si", "Si", "Zn", "Zn", "O", "O", "O", "Zn", "O", "Zn", "Zn", "O", "Zn", "O", "O", "Zn", "O", "Zn", "O", "Zn", "O", "Zn", "Zn", "O", "Zn", "O", "Zn", "O", "Zn", "O", "Zn", "O", "Zn", "O", "Zn", "O", "Zn", "O", "Zn", "O", "Zn", "O", "Zn", "O", "Zn", "O", "Zn", "O", "Zn", "O", "Zn", "O", "Zn", "O", "Zn", "O", "O", "Zn", "O", "Zn", "Zn", "O", "O", "O", "Zn", "Zn", "Si", "Si", "Ir", "Ir", "Ir", "Ir", "Si", "Si", "Si", "Si", "Ir", "Ir", "Ir", "Ir", "Si", "Si", "Si", "Si", "Ir", "Ir", "Ir", "Ir", "Si", "Si", "Si", "Si", "Ir", "Ir", "Ir", "Ir"], "cartesian_positions_angstrom": [[0.947, 2.02, -16.569], [2.588, 4.586, -16.544], [-1.372, 4.916, -15.906], [0.322, 7.535, -15.777], [1.0, 5.406, -14.988], [-0.626, 2.84, -14.94], [-1.477, 6.716, -14.353], [0.243, 9.371, -14.187], [-0.562, 0.97, -13.388], [-0.621, 4.777, -13.359], [-1.364, 8.252, -12.3], [1.232, 8.26, -12.002], [2.119, 6.486, -11.894], [-0.317, 4.597, -11.796], [1.642, 3.276, -10.37], [1.637, 5.294, -10.35], [-1.746, 3.226, -10.067], [-1.489, 5.153, -10.134], [0.0, 2.596, -9.44], [0.092, 0.62, -9.383], [-0.123, 7.833, -9.225], [0.086, 5.878, -9.278], [0.015, 3.217, -7.522], [-3.223, 5.251, -7.49], [-0.035, 8.502, -7.399], [0.041, 5.192, -7.429], [-1.596, 5.846, -6.541], [1.625, 7.856, -6.558], [1.648, 5.876, -6.536], [-1.646, 7.824, -6.508], [1.623, 5.238, -4.669], [1.614, 3.258, -4.657], [-1.621, 5.224, -4.665], [-1.616, 3.247, -4.678], [0.0, 2.62, -3.74], [0.0, 0.64, -3.74], [0.0, 7.846, -3.74], [0.0, 5.866, -3.74], [0.0, 0.008, -1.87], [0.0, 8.479, -1.87], [0.0, 5.233, -1.87], [0.0, 3.253, -1.87], [1.619, 2.62, -0.935], [-1.619, 5.866, -0.935], [-1.619, 2.62, -0.935], [1.619, 5.866, -0.935], [-1.619, 5.233, 0.935], [-1.619, 3.253, 0.935], [1.619, 5.233, 0.935], [1.619, 3.253, 0.935], [0.0, 7.846, 1.87], [0.0, 5.866, 1.87], [0.0, 2.62, 1.87], [0.0, 0.64, 1.87], [0.0, 5.233, 3.74], [0.0, 3.253, 3.74], [0.0, 0.008, 3.74], [0.0, 8.479, 3.74], [-1.61, 2.576, 4.634], [1.625, 5.827, 4.721], [1.619, 2.656, 4.695], [-1.636, 5.904, 4.614], [-1.744, 5.224, 6.437], [-1.546, 3.268, 6.483], [1.7, 3.239, 6.591], [1.611, 5.215, 6.643], [-0.132, 5.843, 7.281], [0.119, 7.771, 7.346], [0.006, 2.685, 7.556], [0.015, 0.666, 7.576], [1.294, 7.216, 9.007], [0.487, 3.873, 9.104], [-0.396, 5.649, 9.215], [-2.995, 5.641, 9.508], [0.986, 7.392, 10.57], [1.045, 3.584, 10.599], [-1.389, 6.759, 11.398], [0.129, 9.331, 11.564], [0.981, 5.455, 12.15], [-0.633, 2.794, 12.2], [-1.311, 4.924, 12.988], [0.234, 7.53, 13.117], [2.552, 4.633, 13.78], [0.955, 1.974, 13.754], [0.198, 4.108, 14.811], [1.812, 6.732, 14.828], [-0.622, 8.034, 15.345], [-2.24, 5.417, 15.322], [-1.498, 3.325, 16.328], [0.122, 5.926, 16.324], [1.082, 3.615, 17.037], [-0.526, 0.999, 17.038], [0.221, 9.341, 18.033], [-1.395, 6.731, 18.037], [-0.589, 2.809, 18.577], [1.034, 5.425, 18.577], [0.274, 7.533, 19.576], [-1.338, 4.919, 19.573], [2.551, 4.618, 20.287], [0.93, 2.017, 20.285], [0.187, 4.109, 21.291], [1.807, 6.726, 21.267], [-0.613, 8.025, 21.8], [-2.237, 5.425, 21.785]]}}], "notes_on_the_results": {"notes": ["at electron barriers under 0.37 eV the Fermi level is inside r²SCAN's own conduction band, whose electrons may hold the barrier up", "the search could add or remove atoms at the chemical potentials given, as if from a reservoir, and the interface energy includes what that gained; had the two crystals been their only source, with pure elements left over, the same cells would give 1.08 J/m², or less if those elements reacted in turn", "the learned potential has this contact's own cell up to 5% from r²SCAN's, so its choice of cells, and the strain energy that the interface energy rests on, are less sure"]}, "run_times": ["structure search with the learned potential PET-MAD, 3 runs (92 to 104 atoms): 431 to 500 s each on 16 vCPUs (AMD EPYC).", "r²SCAN relaxation in our DFT code, 3 runs (92 to 104 atoms): 90 to 139 s each on 16 vCPUs (Intel Xeon).", "r²SCAN single point in our DFT code (104 atoms): 864 s on 16 vCPUs (AMD EPYC).", "r²SCAN single point in our DFT code, 2 runs (92 to 104 atoms): 73 to 301 s each on 16 vCPUs (AMD EPYC, Intel Xeon)."]}